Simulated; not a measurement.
{"formula": "YMn2Si2C", "space_group": "P4/mmm", "property": "magnetocrystalline anisotropy and orbital moments", "method": {"name": "r²SCAN with spin–orbit coupling, in the projected form, by second variation, summed by tetrahedra, without the spins' canting", "program": "dft", "known_error": "On 20 ferromagnetic metals in our tests, given their measured structures and orders, it had the measured easy direction for 16 and the anisotropy constant within a factor of two for 10, but another order can reverse its sign. r²SCAN has no unique form for spins that can tilt. On 60 random magnets with small cells, in the DFT code but with smearing, older PAW data and coarser k-meshes, the spin–orbit part in its multicollinear form, which we trust less, differed from the projected form's by a median of 21%, and had the other sign for 6."}, "notes": ["In the calculated order, spins are opposed in half of the Mn–Mn pairs at 2.80 Å and in all at 3.96 Å. The real crystal's pattern can be another.", "The anisotropy is for 0 K, and includes the dipolar energy. We haven't tested the orbital moments against measurements.", "The remaining notes are on the crystal's structure and ground state.", "r²SCAN can give a metal moments that are too large, or that the real one lacks, and can choose the wrong order."], "caution": "The crystal's structure or ground state is in some doubt; see the notes after the results.", "structure": {"cell": {"a": 3.959, "c": 5.267}, "sites": [["Y", "1a", 0, 0, 0], ["Mn", "2e", 0, 0.5, 0.5], ["Si", "2h", 0.5, 0.5, 0.2213], ["C", "1b", 0, 0, 0.5]], "relaxed_in": "r²SCAN", "starting_structure": "a calculated one from the Alexandria database"}, "values": {"anisotropy_constant_MJ_per_m3": 0.12, "anisotropy_energy_meV_per_magnetic_atom": 0.03, "easy_axis": "[110]", "hard_axis": "[1 −1 0]", "direction_is_clear_of_the_k_point_error": true, "orbital_moments_μB": {"spins along [110]": {"Mn": 0.015}, "spins along c": {"Mn": 0.007}}}, "ground_state": {"method": "r²SCAN", "program": "dft", "energy_above_hull_meV_per_atom": 68, "magnetic_order": "antiferromagnetic"}, "notes_on_the_results": {"notes": ["Spin–orbit coupling is added to the collinear state by second variation. In r²SCAN the spin moments within atomic spheres are Mn ±2.23 μB.", "The easiest direction is [110]. Spins along c cost 0.0302 meV per magnetic atom more, and along [1 −1 0], the hardest, 0.1220. The barrier between the first two is K = 0.117 MJ/m³, to within about 0.005 from the k-points and how they are summed. The order has less symmetry than the crystal, and these directions are for one of its domains.", "In meV per magnetic atom, the energy along c less that along [110] is made of +0.070 from spin–orbit coupling in second variation with smearing, +0.001 from removing the smearing and −0.041 from the dipolar fields between the atoms (without a sample's shape). Half the change in each element's spin–orbit energy is Y +0.006, Mn +0.060, Si +0.004, C +0.000. That splits what two elements cause together equally between them, and would add up to the first part if second order were exact.", "Orbital moments are means over a site's atoms, projected on orthogonalised (Löwdin) atomic orbitals, in second variation, and positive where parallel to the atom's spin.", "The dipolar part is summed over the spin density of the run without spin–orbit coupling. It leaves out each atom's field on itself, taking an atom to be all the points that lie nearest to it. With touching spheres as the atoms, it would be −0.045 meV per magnetic atom, in place of −0.041.", "In its projected form, r²SCAN sees the spin density only along the direction that is being tested, so a tilt of the spins away from that direction has no exchange field. Symmetry lets the spins cant when they lie along some of these directions. The projected form leaves out the energy of that canting, which can exceed the whole anisotropy, and reverse its sign.", "The finest k-mesh has 1,960 points. The directions' energies are summed on it by tetrahedra, which have no smearing but converge more slowly with the k-mesh. The density, the spin and orbital moments and the elements' shares have a Gaussian smearing of 0.1 eV. The PAW data and the cutoff, of 528 eV, are the defaults of the DFT code.", "The remaining notes are on the crystal's structure and ground state.", "In its magnetic order, a distortion strains the crystal by up to 0.9%, which is averaged out in the structure that is given."]}, "run_times": {"this_property": ["r²SCAN single point (12 atoms, 245 k-points, spin-polarised): 29 s on 4 vCPUs (Intel Xeon).", "NumPy and SciPy, dipolar sum over the spin density: 8 s on 4 vCPUs (Intel Xeon).", "r²SCAN single point with force-theorem magnetic anisotropy, continued from the converged state (12 atoms, 245 k-points, 1,960-point k-mesh for the non-self-consistent bands, spin-polarised): 4.3 min on 4 vCPUs (Intel Xeon).", "Together these used 20 vCPU-minutes."]}}